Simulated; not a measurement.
{"formula": "CsBaCrO4", "space_group": "P2_1/m", "property": "relaxed structure and formation energy", "method": {"name": "r²SCAN+U (U = 1 eV on Cr)", "program": "dft", "known_error": "On oxides and halides with a U in our tests, it missed measured formation enthalpies by 0.03 eV per atom and volumes by 1% on average. Its competing phases and elements may have used any of our builds. Put on one zero, their energies agreed within 0.13 meV per atom in nine of ten, but about one magnetic run in fifty ended in another state."}, "notes": ["A learned potential took the relaxation's first steps, and DFT finished it. No distortion of lower symmetry was looked for, except any that an order of spins or orbitals brings, so the crystal may be unstable against one.", "The hull is built from a list of measured and predicted phases of these elements, in the same method. Most of those were relaxed by a learned potential and then loosely by DFT, which in a few left the potential's cell as it was.", "The energies of the metals with a U, and of O₂, F₂ and Cl₂, each have a shift that is fitted to measured formation enthalpies.", "A label such as O1 counts that element's sites, in the structure's order.", "The formation energy is relative to bcc Cs, bcc Ba, Cr's fitted energy and O₂'s fitted energy.", "Our list of phases has no other structure of this formula, so none was compared.", "r²SCAN+U can choose the wrong magnetic order, or give one to a crystal that really has none."], "caution": "Some of these results are doubtful; see the notes after them.", "structure": {"cell": {"a": 6.403, "b": 5.921, "c": 8.105, "beta": 105.04}, "sites": [["Cs", "2e", 0.2191, 0.25, 0.4411], ["Ba", "2e", 0.2623, 0.25, 0.9455], ["Cr", "2e", 0.7222, 0.25, 0.8183], ["O", "2e", 0.8796, 0.25, 0.0235], ["O", "2e", 0.8975, 0.25, 0.6934], ["O", "4f", 0.4461, 0.5232, 0.2078]], "relaxed_in": "r²SCAN+U (U = 1 eV on Cr)", "before_relaxation": {"source": "a calculated one from the Alexandria database", "space_group": "P2_1/m", "cell": {"a": 6.49, "b": 6.091, "c": 8.216, "beta": 105.01}, "sites": [["Cs", "2e", 0.2266, 0.25, 0.434], ["Ba", "2e", 0.2692, 0.25, 0.9424], ["Cr", "2e", 0.7333, 0.25, 0.827], ["O", "2e", 0.8819, 0.25, 0.0333], ["O", "2e", 0.8903, 0.25, 0.6873], ["O", "4f", 0.4333, 0.5219, 0.1993]]}}, "values": {"formation_energy_eV_per_atom": -2.394, "energy_above_hull_meV_per_atom": 44, "band_gap_eV": 0.59, "gap_is_direct": false, "least_direct_gap_eV": 0.63, "density_g_per_cm3": 4.32, "volume_Å3_per_atom": 21.2, "magnetic_order": "ferromagnetic", "kind_of_order_is_decided_in_this_method": false, "net_moment_μB_per_formula_unit": 1.0, "dimensions_of_bonding": 3, "is_polar": false, "nearest_neighbours_Å": {"Cr–O": 1.7, "Ba–O": 2.67, "Cs–O": 3.12}, "neighbours": {"Cs": "8 O at 3.12 to 3.52 Å", "Ba": "8 O at 2.67 to 3.13 Å", "Cr": "4 O (3 at 1.70 and 1 at 1.71 Å) [CrO₄ tetrahedron, angles 104 to 115°]", "O1": "1 Cr at 1.71 Å, 3 Ba (1 at 2.68 and 2 at 3.13 Å) and 1 Cs at 3.52 Å", "O2": "1 Cr at 1.70 Å, 1 Ba at 2.67 Å and 3 Cs (2 at 3.18 and 1 at 3.26 Å)", "O3": "1 Cr at 1.70 Å, 2 Ba at 2.69 and 2.84 Å and 2 Cs at 3.12 and 3.37 Å"}, "shortest_distances_of_other_pairs_Å": {"Ba–Cr": 3.34, "Cs–Cr": 3.71}, "lowest_mixture_of_other_formulas": [{"formula": "Ba2CrO4", "space_group": "Pnma", "share_of_atoms": 0.5, "formation_energy_eV_per_atom": -2.773, "structure_is_from": "the Materials Project"}, {"formula": "Cs2CrO4", "space_group": "Pnma", "share_of_atoms": 0.5, "formation_energy_eV_per_atom": -2.105, "structure_is_from": "the Materials Project"}], "energy_above_that_mixture_meV_per_atom": 44}, "notes_on_the_results": {"notes": ["Another state ties with parallel spins, which are shown by convention.", "The lowest orders that were compared lie within 1 meV per magnetic atom of each other, so in this method the crystal would order only below about 10 K, if at all, unless other pairs of spins couple more strongly.", "Through its 8 O, Ba shares edges with 4 Ba and 4 Cr, and corners with 2 Ba. Through its 4 O, Cr shares edges with 4 Ba. That count leaves out Cs.", "The magnetic order is undecided, since the lowest states are too close to rank with confidence.", "The gap depends on the order: in r²SCAN+U and on the same k-points, another state, with opposed spins and no net moment, has a gap that is 0.17 eV wider.", "Occupations of the d shells' natural orbitals, out of 1 for each spin, with U = 1 eV on Cr: Cr, majority 0.97, 0.43 × 2, 0.42, 0.38 and minority 0.39 × 2, 0.36, 0.34, 0.27.", "The electrons with a U may settle in several states, and this is the lowest that a search found in this cell.", "The band gap is indirect, from the zone-boundary point k = (0, 0, 0.5) to Γ. Both edges of the gap belong to the majority spin. The least direct gap within one spin lies at a point near k = (0.03, 0, 0.09). Here k is in the reciprocal axes of the conventional cell.", "In our tests on oxides of tetravalent or pentavalent Cr, so narrow a gap in r²SCAN with a U was typically a quarter of HSE06's. So it may be several times too narrow, though the only one that we could set against measurement was too wide."]}, "run_times": {"relaxation_and_ground_state": ["The learned potential PET-OMat, first guess at the structure, which DFT may not use (14 atoms): 10 s on 4 vCPUs (AMD EPYC).", "r²SCAN+U single point, 10 runs (14 atoms): from 14 s (36 k-points, light settings) to 32 s (36 k-points, spin-polarised, light settings) on 4 vCPUs, summing to 4.0 min.", "r²SCAN+U single point, 12 runs (spin-polarised): from 8 s (28 atoms, 24 k-points, light settings) to 55 s (28 atoms, 80 k-points) on 16 vCPUs, summing to 3.9 min.", "r²SCAN+U search for the lowest filling of the orbitals, 2 runs (14 atoms, 12 k-points, spin-polarised, light settings): 18 s to 2.1 min each on 4 vCPUs (Intel Xeon).", "r²SCAN+U relaxation (14 atoms, 60 k-points, spin-polarised, 6 steps): 30 s on 16 vCPUs (Intel Xeon).", "r²SCAN+U single point with band energies, 2 runs (14 atoms, 160 k-points, spin-polarised): 22 s (bands at 36 k-points) and 38 s (bands at 134 k-points) on 16 vCPUs (Intel Xeon).", "Together these used 1.9 vCPU-hours."]}}